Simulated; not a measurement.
{"reaction": "Sn(dmae)2 → Sn(dmae) + dmae", "what": "Loss of dmae from bis(2-dimethylaminoethoxo)tin as a radical, in the gas", "ligands": {"dmae": "2-dimethylaminoethoxo"}, "about": "Each species is calculated as one uncharged molecule in vacuum, in its lowest form found, whatever its form in a real solid, liquid or vapour. Molecules are chosen to fill series, and some have never been made.", "series": ["Loss of dmae from M(dmae)2 as a radical, in the gas", "Loss of X from SnX2 as a radical, in the gas"], "method": {"program": "The DFT code, in Gaussian basis sets, with all electrons and scalar relativity (X2C).", "structures": "Shapes, conformers and spins were searched with the learned potential OrbMol-v2. The lowest few of each spin were then relaxed in PBE0-D3(BJ), which also gave the harmonic vibrations. That used x2c-TZVPPall on C and H, and the energies' basis on other atoms.", "energies": "Single points on those structures, each with a search for lower electronic states, in x2c-TZVPPall (quadruple zeta from K on) with added diffuse functions, and with no counterpoise correction. Open shells are unrestricted, and so is a singlet where that lowers it. Each species has the spin that is lowest in ωB97M-V, which is the main method. ωB97M(2) is a double hybrid.", "CCSD(T)": "On restricted Hartree–Fock orbitals, in x2c-TZVPPall, plus MP2's change on going to x2c-QZVPPall with added diffuse functions. Hf to Hg instead have cc-pwCVTZ-PP and cc-pwCVQZ-PP, with core potentials. The valence is correlated, with any shells just under it, and the rest is frozen. It isn't extrapolated to a complete basis.", "thermal_terms": "An ideal gas at 1 bar, of rigid rotors with PBE0-D3(BJ)'s unscaled harmonic vibrations. The entropy of modes under about 100 cm⁻¹ is damped by Grimme's formula. Only one conformer counts, so entropies and free energies of floppy molecules are rough. All the methods share these terms, and the spin–orbit shift.", "charges_and_bond_orders": "Intrinsic charges and spin populations come from the DFT code's own form of intrinsic atomic orbitals, and bond orders are Wiberg–Mayer indices in similar orbitals.", "spin_orbit_coupling": "Its shift is that of self-consistent two-component PBE0, in a triple-zeta basis with spin–orbit core potentials on heavy atoms. A light degenerate radical has its first-order lowering instead, and a free F, Cl or Br atom has its hydride's shift plus that lowering (an atom's from the DFT code's built-in PBE atom)."}, "check_against_measurements": "This reaction counts as unchecked, as the check had too few cases like it. On 36 measured main-group bond enthalpies (nearly all to H, halogens or alkyls, and none of them to Ga or In), ωB97M-V is off by a mean of 10 kJ/mol (3.1%), and passes the marks that were set beforehand.", "check_of_the_search": "Of 139 random reactions that were searched again, with 2.5 times the effort and other random starts, 0 of 263 species and 2 of 32 saddles came out over 4 kJ/mol lower. The largest fall in a barrier was 41 kJ/mol (13%). The reaction enthalpies moved by a mean of 0.1 kJ/mol (0.04%). That leaves out 1 whose repeat hadn't ended.", "products_less_reactants": {"enthalpy_at_298_K_kJ_per_mol": {"ωB97M-V": 394.9, "PBE0-D3(BJ)": 361.9, "r²SCAN-D4": 353.8, "ωB97M(2)": 402.7, "CCSD(T)": 406.4}, "agreement": "The 5 values agree on its sign. They span 53 kJ/mol, or 13% of ωB97M-V's.", "its_parts_kJ_per_mol": {"ωB97M-V electronic energy": 407.8, "spin–orbit shift": -1.5, "PBE0-D3(BJ) zero-point energy": -12.2, "heating to 298 K": 0.8}, "PBE0-D3(BJ)_entropy_at_298_K_J_per_mol_K": 224, "ωB97M-V_Gibbs_energy_at_1_bar_kJ_per_mol": {"298 K": 328, "500 K": 281, "700 K": 235}, "D3(BJ)_dispersion's_part_of_PBE0's_value_kJ_per_mol": 20.6}, "the_broken_bond_in_PBE0-D3(BJ)": {"ligand": "dmae", "binds": "by 2 of its 2 possible donor atoms", "distances_Å": {"Sn–O": 2.059, "Sn–N": 2.5}, "sum_of_those_bonds'_orders": 0.92, "ligand's_intrinsic_charge_e": -0.39, "ligand's_Bader_charge_e": -0.64, "electronic_energy_to_part_the_unrelaxed_fragments_kJ_per_mol": 408, "their_relaxation_afterwards_kJ_per_mol": {"the rest": -4, "the ligand": -30}}, "ceilings_on_the_rate": {"method": "A rough ceiling, as no path was searched: the equilibrium constant, times the rate at which the two products would rejoin if every collision of hard spheres 5 Å across did so, and at most kT/h. A barrier to rejoining, a change of spin or the need to line up makes the real rate lower, perhaps by powers of ten. It's the forward rate alone, in the high-pressure limit, so a small molecule at a reactor's pressure can be far slower, and a surface far faster. The rates aren't checked against measurements, and an error of 10 kJ/mol changes one 8-fold at 300 °C. The methods share their entropies, whose error can be tenfold too, and isn't in the spread.", "200 °C": {"log10_of_the_rate_per_s": {"ωB97M-V": -22.0, "PBE0-D3(BJ)": -18.4, "r²SCAN-D4": -17.5, "ωB97M(2)": -22.9, "CCSD(T)": -23.3}, "spread_across_methods_in_powers_of_ten": 5.8, "in_ωB97M-V": {"set_by": "the products' parting", "ΔH_kJ_per_mol": 393, "log10_of_the_prefactor_of_exp(−ΔH/RT)_per_s": 21.4}}, "300 °C": {"log10_of_the_rate_per_s": {"ωB97M-V": -14.4, "PBE0-D3(BJ)": -11.4, "r²SCAN-D4": -10.7, "ωB97M(2)": -15.1, "CCSD(T)": -15.5}, "spread_across_methods_in_powers_of_ten": 4.8, "in_ωB97M-V": {"set_by": "the products' parting", "ΔH_kJ_per_mol": 392, "log10_of_the_prefactor_of_exp(−ΔH/RT)_per_s": 21.3}}, "400 °C": {"log10_of_the_rate_per_s": {"ωB97M-V": -9.1, "PBE0-D3(BJ)": -6.5, "r²SCAN-D4": -5.9, "ωB97M(2)": -9.7, "CCSD(T)": -10.0}, "spread_across_methods_in_powers_of_ten": 4.1, "in_ωB97M-V": {"set_by": "the products' parting", "ΔH_kJ_per_mol": 391, "log10_of_the_prefactor_of_exp(−ΔH/RT)_per_s": 21.3}}}, "species": [{"species": "Sn(dmae)2", "name": "bis(2-dimethylaminoethoxo)tin", "formula": "C8H20N2O2Sn", "spin": "singlet", "spins_tried": ["singlet", "triplet"], "starts_relaxed": {"by the learned potential": 38, "by DFT, until clearly higher": 5}, "in_PBE0-D3(BJ)": {"bonds_to_the_centre": [{"ligand": "dmae", "count": 2, "binds": "by 2 of its 2 possible donor atoms", "distances_Å": {"Sn–O": 2.059, "Sn–N": 2.5}, "sum_of_those_bonds'_orders": 0.92, "ligand's_intrinsic_charge_e": -0.39}], "angles_degrees": {"N–Sn–N": [142], "N–Sn–O": [75, 80], "O–Sn–O": [97]}, "centre's_charge_e": {"intrinsic": 0.79, "Bader": 1.29}, "dipole_moment_D": 0.01, "highest_filled_level_eV": -5.58, "orbital_gap_eV": 5.37, "zero_point_energy_kJ_per_mol": 759.7, "entropy_at_298_K_J_per_mol_K": 524, "strongest_harmonic_infrared_bands_[cm⁻¹,km/mol]": [[976, 88], [1155, 343], [2945, 213], [2993, 371], [3002, 284]], "atoms_Å": "Sn 0.000 0.000 0.000; O 1.839 0.799 -0.469; C 2.800 0.021 -1.091; C 2.186 -1.109 -1.902; N 1.239 -1.875 -1.094; C 0.386 -2.713 -1.922; C 1.900 -2.660 -0.064; H 3.518 -0.392 -0.362; H 3.399 0.631 -1.784; H 1.615 -0.681 -2.728; H 2.967 -1.765 -2.315; H -0.333 -3.237 -1.292; H 0.975 -3.460 -2.473; H -0.160 -2.080 -2.619; H 2.478 -2.012 0.593; H 1.149 -3.173 0.538; H 2.574 -3.409 -0.501; O -0.792 0.100 -1.898; C -1.256 1.304 -2.399; C -0.570 2.497 -1.752; N -0.625 2.402 -0.295; C -1.970 2.599 0.221; C 0.315 3.315 0.336; H -1.069 1.368 -3.481; H -2.349 1.395 -2.281; H 0.487 2.487 -2.025; H -1.016 3.442 -2.100; H -2.346 3.604 -0.015; H -1.965 2.472 1.304; H -2.651 1.863 -0.205; H 0.276 3.188 1.419; H 1.320 3.077 -0.005; H 0.074 4.361 0.100"}}, {"species": "Sn(dmae)", "name": "(2-dimethylaminoethoxo)tin", "formula": "C4H10NOSn", "spin": "doublet", "⟨S²⟩_in_ωB97M-V": 0.754, "spins_tried": ["doublet", "quartet"], "starts_relaxed": {"by the learned potential": 50, "by DFT, until clearly higher": 2}, "in_PBE0-D3(BJ)": {"bonds_to_the_centre": [{"ligand": "dmae", "count": 1, "binds": "by 2 of its 2 possible donor atoms", "distances_Å": {"Sn–O": 2.041, "Sn–N": 2.431}, "sum_of_those_bonds'_orders": 1.12, "ligand's_intrinsic_charge_e": -0.31}], "angles_degrees": {"N–Sn–O": [78]}, "centre's_charge_e": {"intrinsic": 0.31, "Bader": 0.61}, "centre's_intrinsic_spin_population": 0.94, "dipole_moment_D": 4.76, "highest_filled_level_eV": -3.78, "orbital_gap_eV": 2.71, "zero_point_energy_kJ_per_mol": 379.2, "entropy_at_298_K_J_per_mol_K": 393, "strongest_harmonic_infrared_bands_[cm⁻¹,km/mol]": [[503, 70], [1143, 138], [2939, 85], [3006, 44], [3018, 207]], "atoms_Å": "Sn 0.000 0.000 0.000; O 1.992 0.310 -0.318; C 2.791 -0.816 -0.226; C 2.421 -1.630 1.004; N 0.995 -1.990 0.979; C 0.485 -2.261 2.319; C 0.755 -3.142 0.111; H 2.719 -1.449 -1.128; H 3.847 -0.528 -0.136; H 3.037 -2.534 1.101; H 2.584 -1.003 1.883; H 0.998 -3.118 2.772; H 0.628 -1.383 2.948; H -0.582 -2.482 2.268; H 1.137 -2.942 -0.888; H -0.317 -3.325 0.034; H 1.245 -4.038 0.513"}}, {"species": "dmae", "name": "2-dimethylaminoethoxyl radical", "formula": "C4H10NO", "smiles": "CN(C)CC[O]", "spin": "doublet", "⟨S²⟩_in_ωB97M-V": 0.758}], "run_times": ["search over shapes, conformers and spins, with the learned potential OrbMol-v2, 3 runs (16 to 33 atoms): 62 to 276 s each on 4 vCPUs (AMD EPYC).", "PBE0-D3(BJ) relaxations and vibrations, in the DFT code (33 atoms): 763 s on 16 vCPUs (AMD EPYC).", "single points in four functionals, with PBE0's charges and bond orders, in the DFT code (33 atoms): 248 s on 16 vCPUs (AMD EPYC).", "PBE0-D3(BJ) relaxations and vibrations, in the DFT code (17 atoms): 349 s on 8 vCPUs (AMD EPYC).", "single points in four functionals, with PBE0's charges and bond orders, in the DFT code (17 atoms): 188 s on 8 vCPUs (AMD EPYC).", "PBE0-D3(BJ) relaxations and vibrations, in the DFT code (16 atoms): 90 s on 4 vCPUs (AMD EPYC).", "single points in four functionals, with PBE0's charges and bond orders, in the DFT code (16 atoms): 119 s on 4 vCPUs (AMD EPYC).", "PBE0 single points without and with spin–orbit coupling, in the DFT code (33 atoms): 32 s on 16 vCPUs (AMD EPYC).", "CCSD(T) in a triple-zeta basis, and MP2 in a quadruple-zeta one, in the DFT code (33 atoms): 99 s on one H200.", "PBE0 single points without and with spin–orbit coupling, in the DFT code, 2 runs (16 to 17 atoms): 62 to 138 s each on 4 vCPUs (AMD EPYC).", "CCSD(T) in a triple-zeta basis, and MP2 in a quadruple-zeta one, in the DFT code, in which at least one calculation stopped for want of memory (17 atoms): 149 s on 16 vCPUs (AMD EPYC).", "CCSD(T) in a triple-zeta basis, and MP2 in a quadruple-zeta one, in the DFT code (17 atoms): 698 s on 32 vCPUs (AMD EPYC).", "CCSD(T) in a triple-zeta basis, and MP2 in a quadruple-zeta one, in the DFT code (16 atoms): 837 s on 16 vCPUs (AMD EPYC).", "PBE0-D3(BJ) single points of the two unrelaxed fragments, in the DFT code (17 atoms): 26 s on 8 vCPUs (AMD EPYC)."]}